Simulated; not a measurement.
{"formula": "Mg2SnBi", "space_group": "Cmcm", "property": "relaxed structure and formation energy", "method": {"name": "r²SCAN+rVV10", "program": "dft", "known_error": "On layered crystals in our tests, it missed measured formation enthalpies by 0.08 eV per atom and volumes by 1.9% on average. Its competing phases and elements may have used any of our builds. Put on one zero, their energies agreed within 0.13 meV per atom in nine of ten, but about one magnetic run in fifty ended in another state."}, "notes": ["A learned potential took the relaxation's first steps, and DFT finished it. No distortion of lower symmetry was looked for, except any that an order of spins or orbitals brings, so the crystal may be unstable against one.", "The values with spin–orbit coupling rest on a further run, with no atom moved. All the others leave it out.", "The hull is built from a list of measured and predicted phases of these elements, in the same method. Most of those were relaxed by a learned potential and then loosely by DFT, which in a few left the potential's cell as it was.", "Without spin–orbit coupling, which lowers free atoms of Tl, Pb, Bi and Po, the cohesive energy is too high.", "The states at the Fermi level are averaged over about 0.1 eV.", "A label such as Mg1 counts that element's sites, in the structure's order.", "The formation energy is relative to hcp Mg, grey Sn and rhombohedral Bi.", "Our list of phases has no other structure of this formula, so none was compared."], "values": {"formation_energy_eV_per_atom": -0.11, "energy_above_hull_meV_per_atom": 133, "cohesive_energy_eV_per_atom": 2.52, "band_gap_eV": 0.0, "states_at_fermi_level_per_eV_per_atom": 0.31, "unenhanced_sommerfeld_coefficient_mJ_per_K2_per_mol_of_atoms": 0.73, "density_g_per_cm3": 5.79, "volume_Å3_per_atom": 26.97, "magnetic_order": "none", "formation_energy_with_spin_orbit_eV_per_atom": -0.114, "band_gap_with_spin_orbit_eV": 0.0, "states_at_fermi_level_with_spin_orbit_per_eV_per_atom": 0.34, "dimensions_of_bonding": 2, "is_polar": false, "nearest_neighbours_Å": {"Mg–Sn": 2.99, "Mg–Bi": 3.14}, "neighbours": {"Mg1": "2 Sn at 3.00 Å, 4 Bi at 3.14 Å and 2 Mg at 3.23 Å", "Mg2": "5 Sn (1 at 2.99 and 4 at 3.00 Å) and 6 Mg (2 at 3.23 and 4 at 3.38 Å)", "Sn": "7 Mg (1 at 2.99 and 6 at 3.00 Å) and 2 Sn at 3.23 Å", "Bi": "4 Mg at 3.14 Å and 4 Bi (2 at 3.23 and 2 at 3.49 Å)"}, "lowest_mixture_of_other_formulas": [{"formula": "Mg3Bi2", "space_group": "P-3m1", "share_of_atoms": 0.625, "formation_energy_eV_per_atom": -0.31, "structure_is_from": "the Materials Project"}, {"formula": "Mg2Sn", "space_group": "Fm-3m", "share_of_atoms": 0.188, "formation_energy_eV_per_atom": -0.262, "structure_is_from": "the Materials Project"}, {"formula": "Sn", "share_of_atoms": 0.188}], "energy_above_that_mixture_meV_per_atom": 133}, "structure": {"cell": {"a": 3.229, "b": 29.325, "c": 4.557}, "sites": [["Mg", "4c", 0, 0.0942, 0.25], ["Mg", "4c", 0, 0.7825, 0.25], ["Sn", "4c", 0, 0.6805, 0.25], ["Bi", "4c", 0, 0.4549, 0.25]], "relaxed_in": "r²SCAN+rVV10", "before_relaxation": {"source": "a calculated one from the Alexandria database", "space_group": "P2_1/m", "cell": {"a": 3.271, "b": 4.61, "c": 14.82, "beta": 95.1}, "sites": [["Mg", "2e", 0.1127, 0.25, 0.1874], ["Mg", "2e", 0.7795, 0.25, 0.5653], ["Sn", "2e", 0.6882, 0.25, 0.3593], ["Bi", "2e", 0.443, 0.25, 0.9137]]}}, "notes_on_the_results": {"notes": ["The crystal's relaxation began in space group P2_1/m with 8 atoms in the primitive cell, and ended within 0.03 Å of the higher symmetry of space group Cmcm.", "The strongest bonds, judged by their lengths, form layers, and the shortest contact between those is Bi–Bi at 3.49 Å.", "No moments survive from a start with parallel spins."]}, "run_times": {"relaxation_and_ground_state": ["The learned potential PET-MAD, first guess at the structure, which DFT may not use (8 atoms): 10 s on 4 vCPUs (AMD EPYC).", "r²SCAN+rVV10 single point, 2 runs (8 atoms): 15 s (144 k-points, light settings) and 18 s (48 k-points, spin-polarised) on 4 vCPUs (Intel Xeon).", "r²SCAN+rVV10 single point (8 atoms, 144 k-points, spin-polarised, light settings): 7 s on 16 vCPUs (Intel Xeon).", "r²SCAN+rVV10 relaxation, 2 runs (8 atoms): 15 s (432 k-points, 8 steps) and 19 s (180 k-points, 6 steps) on 16 vCPUs.", "r²SCAN+rVV10 single point with band energies (8 atoms, 216 k-points, bands at 313 k-points): 19 s on 16 vCPUs (Intel Xeon).", "r²SCAN+rVV10 single point with density of states (8 atoms, 100 k-points, 800-point k-mesh for the density of states): 22 s on 16 vCPUs (Intel Xeon).", "r²SCAN+rVV10+SOC single point with density of states (8 atoms, 100 k-points, 800-point k-mesh for the density of states): 40 s on 16 vCPUs (Intel Xeon).", "Together these used 35 vCPU-minutes."]}}